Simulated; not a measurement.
{"formula": "YbI2", "space_group": "P-3m1", "property": "band gap", "method": {"name": "HSE06, without phonons or spin–orbit coupling, but for the values that name the coupling", "program": "dft", "known_error": "In our tests on two compounds of divalent ytterbium, HSE06's gap without spin–orbit coupling was 0.3 and 0.85 eV narrower than the measured one."}, "notes": ["The change that spin–orbit coupling makes to the gap is from HSE06 made self-consistent with it.", "HSE06 puts ytterbium's filled 4f levels too high, so a gap that starts from them is too narrow, and far too narrow with the coupling.", "The remaining notes are on the crystal's structure and ground state.", "r²SCAN binds trivalent Yb too weakly, by about 0.6 eV for each Yb atom beyond its usual error, and divalent YbCl₂ by 0.4, in our tests against measurement.", "r²SCAN puts ytterbium's filled 4f states too high, so the real gap may be much wider than r²SCAN's.", "The ground state's two gaps alone don't show whether spin–orbit coupling has inverted the bands."], "structure": {"cell": {"a": 4.402, "c": 6.983}, "sites": [["Yb", "1a", 0, 0, 0], ["I", "2d", "1/3", "2/3", 0.256]], "relaxed_in": "r²SCAN+rVV10", "starting_structure": "a calculated one from the Materials Project"}, "values": {"band_gap_eV": 3.02, "gap_type": "indirect", "valence_top_at": "Γ", "conduction_bottom_at": "M", "least_direct_gap_eV": 3.12, "least_direct_gap_at": "M", "band_gap_with_spin_orbit_eV": 2.44, "least_direct_gap_with_spin_orbit_eV": 2.5}, "ground_state": {"method": "r²SCAN+rVV10", "program": "dft", "energy_above_hull_meV_per_atom": 0, "band_gap_eV": 0.83, "band_gap_with_spin_orbit_eV": 0.33, "magnetic_order": "none"}, "run_times": {"this_property": ["HSE06 single point with band energies (3 atoms, 144 k-points, bands at 1 k-point): 21 s on 16 vCPUs (AMD EPYC).", "HSE06+SOC single point (3 atoms, 144 k-points): 73 s on 16 vCPUs (AMD EPYC).", "Together these used 25 vCPU-minutes."]}}